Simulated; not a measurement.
{"material": "amorphous Al₀.₉Zn₀.₁O₁.₂₄N₀.₁₄ on 4H-SiC", "family": "amorphous insulators on GaN and silicon carbide", "design": {"channel": "4H-SiC", "host": "Al", "guest": "Zn", "share": 0.1, "nitrogen": 0.1}, "what": "one periodic stack of amorphous Al₀.₉Zn₀.₁O₁.₂₄N₀.₁₄ and 4H-SiC(0001), with two interfaces", "formula": "Al44Zn5C120H24N8O71Si120", "method": "Quenched from the melt with the learned potential PET-MAD, and partly relaxed in r²SCAN with the channel's inner planes held. The barriers use this stack's line-up, HSE06 edges for the channel, and dielectric-dependent PBE0 edges for the vibrating glass. The channel is two mirrored halves, whose backs are capped with hydrogen and face each other across a gap.", "check_against_measurements": {"summary": "Barriers for holes were compared with 18 photoemission values from three groups, mostly of simple oxides on GaN. A change of insulator within one group's values was 0.63 eV off, against 1.03 eV for predicting no change, but among the metal oxides alone it was hardly better than predicting no change. Barriers for electrons failed the same check (1.6 eV off, no better than no change), and oxynitrides, the interface's own dipole and the other properties are unchecked.", "properties": {"barrier for holes": {"bar": "missed, with an error in a change of 0.63 eV, where 0.5 was allowed and predicting no change gives 1.03", "least_change_taken_as_resolved": "0.65 eV"}}, "failed": {"barrier for electrons": "an error in a change of 1.63 eV, against a bar of 0.50 and 1.60 for predicting no change"}}, "known_limit": "Against 12 measured cases on GaN and SiC, ten of this method's conduction edges were within about 0.8 eV, as often high as low. MgO's was about 3 eV too low, and that of an oxide of Al and Ti 1.5 eV too high. So a change in the barrier for electrons between insulators was no better than predicting none.", "caveats": ["By our own rule, a cell is partly crystallised if its cations' strongest Bragg peak is over half a perfect crystal's. Glassy ones have 0.15 to 0.4 of it, and some lie between.", "The hybrid's gaps of these glasses can miss those of real films by about 2 eV either way. Silica's is 9.9 eV against a measured 8.9 (Afanas'ev and Stesmans, 2000), and MgO's barriers on GaN are 2.3 eV for holes and 0.1 for electrons, against a measured 1.2 and 2.8 (Supardan and colleagues, 2019)."], "against_photoemission": "This very pair wasn't compared. In the check's Al₂O₃ on 4H-SiC, the insulator's conduction edge over the channel's valence edge is 0.82 eV below one group's measured value, and the barrier for holes is 0.71 eV above one group's measured value. Nitrogen moves the valence edge, and this design may miss by another amount.", "quench_ps": 13.8, "partly_crystallised": false, "strongest_bragg_peak_of_the_cations": 0.266, "barriers_ev": {"electrons": 0.994, "holes": 1.891}, "r2scan_gap_at_one_k_point_ev": 2.034, "largest_force_left_ev_angstrom": 0.105, "structure_from_learned_potential": {"lattice_angstrom": [[9.228, 5.328, 0.0], [-9.228, 5.328, 0.0], [0.0, 0.0, 44.855]], "sites_fractional": [["Si", 0.0035, 0.5042, 0.6114], ["Si", 0.1629, 0.8328, 0.6141], ["Si", 0.0055, 0.0074, 0.6136], ["Si", 0.1695, 0.3408, 0.6116], ["Si", 0.3293, 0.6676, 0.6117], ["Si", 0.3318, 0.1658, 0.6095], ["Si", 0.4958, 0.5009, 0.6102], ["Si", 0.6625, 0.8308, 0.6111], ["Si", 0.5064, 0.0006, 0.6118], ["Si", 0.6669, 0.3318, 0.6093], ["Si", 0.8341, 0.6742, 0.6125], ["Si", 0.837, 0.1714, 0.6097], ["C", 0.1655, 0.6705, 0.597], ["C", 0.3351, 0.9992, 0.5987], ["C", 0.1682, 0.1715, 0.5973], ["C", 0.3335, 0.5034, 0.5964], ["C", 0.4989, 0.8338, 0.5968], ["C", 0.5, 0.3343, 0.5969], ["C", 0.6655, 0.6661, 0.5974], ["C", 0.8344, 0.0006, 0.5988], ["C", 0.668, 0.1671, 0.5961], ["C", 0.8335, 0.5034, 0.5986], ["C", 0.0009, 0.8386, 0.598], ["C", 0.0026, 0.3368, 0.5965], ["Si", 0.1664, 0.6677, 0.5553], ["Si", 0.3332, 0.9988, 0.5556], ["Si", 0.1664, 0.1672, 0.5551], ["Si", 0.3331, 0.5007, 0.5547], ["Si", 0.4994, 0.8333, 0.5549], ["Si", 0.4998, 0.3335, 0.5545], ["Si", 0.6665, 0.6666, 0.555], ["Si", 0.8339, 0.9997, 0.5555], ["Si", 0.6666, 0.1663, 0.5543], ["Si", 0.8338, 0.5012, 0.5554], ["Si", 0.0004, 0.8344, 0.5557], ["Si", 0.0009, 0.3343, 0.5547], ["C", 0.1667, 0.5, 0.5409], ["C", 0.3333, 0.8333, 0.5409], ["C", 0.1667, 1.0, 0.5409], ["C", 0.3333, 0.3333, 0.5409], ["C", 0.5, 0.6667, 0.5409], ["C", 0.5, 0.1667, 0.5409], ["C", 0.6667, 0.5, 0.5409], ["C", 0.8333, 0.8333, 0.5409], ["C", 0.6667, 1.0, 0.5409], ["C", 0.8333, 0.3333, 0.5409], ["C", 0.0, 0.6667, 0.5409], ["C", 0.0, 0.1667, 0.5409], ["Si", 0.1667, 0.5, 0.4987], ["Si", 0.3333, 0.8333, 0.4987], ["Si", 0.1667, 1.0, 0.4987], ["Si", 0.3333, 0.3333, 0.4987], ["Si", 0.5, 0.6667, 0.4987], ["Si", 0.5, 0.1667, 0.4987], ["Si", 0.6667, 0.5, 0.4987], ["Si", 0.8333, 0.8333, 0.4987], ["Si", 0.6667, 1.0, 0.4987], ["Si", 0.8333, 0.3333, 0.4987], ["Si", 0.0, 0.6667, 0.4987], ["Si", 0.0, 0.1667, 0.4987], ["C", 0.1667, 0.6667, 0.4846], ["C", 0.3333, 0.0, 0.4846], ["C", 0.1667, 0.1667, 0.4846], ["C", 0.3333, 0.5, 0.4846], ["C", 0.5, 0.8333, 0.4846], ["C", 0.5, 0.3333, 0.4846], ["C", 0.6667, 0.6667, 0.4846], ["C", 0.8333, 0.0, 0.4846], ["C", 0.6667, 0.1667, 0.4846], ["C", 0.8333, 0.5, 0.4846], ["C", 0.0, 0.8333, 0.4846], ["C", 0.0, 0.3333, 0.4846], ["Si", 0.1667, 0.6667, 0.4425], ["Si", 0.3333, 0.0, 0.4425], ["Si", 0.1667, 0.1667, 0.4425], ["Si", 0.3333, 0.5, 0.4425], ["Si", 0.5, 0.8333, 0.4425], ["Si", 0.5, 0.3333, 0.4425], ["Si", 0.6667, 0.6667, 0.4425], ["Si", 0.8333, 0.0, 0.4425], ["Si", 0.6667, 0.1667, 0.4425], ["Si", 0.8333, 0.5, 0.4425], ["Si", 0.0, 0.8333, 0.4425], ["Si", 0.0, 0.3333, 0.4425], ["C", 1.0, 0.5, 0.4286], ["C", 0.1667, 0.8333, 0.4286], ["C", 0.0, 0.0, 0.4286], ["C", 0.1667, 0.3333, 0.4286], ["C", 0.3333, 0.6667, 0.4286], ["C", 0.3333, 0.1667, 0.4286], ["C", 0.5, 0.5, 0.4286], ["C", 0.6667, 0.8333, 0.4286], ["C", 0.5, 1.0, 0.4286], ["C", 0.6667, 0.3333, 0.4286], ["C", 0.8333, 0.6667, 0.4286], ["C", 0.8333, 0.1667, 0.4286], ["Si", 1.0, 0.5, 0.3864], ["Si", 0.1667, 0.8333, 0.3864], ["Si", 0.0, 0.0, 0.3864], ["Si", 0.1667, 0.3333, 0.3864], ["Si", 0.3333, 0.6667, 0.3864], ["Si", 0.3333, 0.1667, 0.3864], ["Si", 0.5, 0.5, 0.3864], ["Si", 0.6667, 0.8333, 0.3864], ["Si", 0.5, 1.0, 0.3864], ["Si", 0.6667, 0.3333, 0.3864], ["Si", 0.8333, 0.6667, 0.3864], ["Si", 0.8333, 0.1667, 0.3864], ["C", 0.1667, 0.6667, 0.3724], ["C", 0.3333, 0.0, 0.3724], ["C", 0.1667, 0.1667, 0.3724], ["C", 0.3333, 0.5, 0.3724], ["C", 0.5, 0.8333, 0.3724], ["C", 0.5, 0.3333, 0.3724], ["C", 0.6667, 0.6667, 0.3724], ["C", 0.8333, 0.0, 0.3724], ["C", 0.6667, 0.1667, 0.3724], ["C", 0.8333, 0.5, 0.3724], ["C", 0.0, 0.8333, 0.3724], ["C", 0.0, 0.3333, 0.3724], ["H", 0.1667, 0.6667, 0.3485], ["H", 0.3333, 0.0, 0.3485], ["H", 0.1667, 0.1667, 0.3485], ["H", 0.3333, 0.5, 0.3485], ["H", 0.5, 0.8333, 0.3485], ["H", 0.5, 0.3333, 0.3485], ["H", 0.6667, 0.6667, 0.3485], ["H", 0.8333, 0.0, 0.3485], ["H", 0.6667, 0.1667, 0.3485], ["H", 0.8333, 0.5, 0.3485], ["H", 0.0, 0.8333, 0.3485], ["H", 0.0, 0.3333, 0.3485], ["Si", 0.0021, 0.5048, 0.0026], ["Si", 0.17, 0.8427, 0.9988], ["Si", 0.0007, 0.0, 0.0002], ["Si", 0.1662, 0.338, 0.9978], ["Si", 0.3401, 0.6726, 0.0009], ["Si", 0.3411, 0.1717, 0.9977], ["Si", 0.5089, 0.5075, 0.9985], ["Si", 0.6717, 0.8372, 0.0013], ["Si", 0.5052, 0.0032, 0.0005], ["Si", 0.671, 0.3385, 0.0009], ["Si", 0.8369, 0.6675, 0.0028], ["Si", 0.8347, 0.1669, 0.0003], ["C", 0.1708, 0.674, 0.0134], ["C", 0.3374, 0.0049, 0.0132], ["C", 0.1708, 0.1705, 0.0111], ["C", 0.3366, 0.501, 0.0125], ["C", 0.5056, 0.8382, 0.0149], ["C", 0.5029, 0.3377, 0.013], ["C", 0.6701, 0.6698, 0.0147], ["C", 0.8375, 0.0036, 0.0146], ["C", 0.6704, 0.1708, 0.0139], ["C", 0.8351, 0.5015, 0.0159], ["C", 0.0034, 0.8364, 0.0146], ["C", 0.0019, 0.3355, 0.0139], ["Si", 0.1676, 0.6687, 0.056], ["Si", 0.3337, 0.0008, 0.0558], ["Si", 0.1678, 0.1678, 0.0551], ["Si", 0.3338, 0.4995, 0.0555], ["Si", 0.501, 0.8343, 0.0565], ["Si", 0.4999, 0.3339, 0.0558], ["Si", 0.6666, 0.6668, 0.0566], ["Si", 0.834, 0.0006, 0.0565], ["Si", 0.6673, 0.1673, 0.0563], ["Si", 0.8332, 0.4998, 0.0573], ["Si", 0.0009, 0.8341, 0.0565], ["Si", 0.0005, 0.3333, 0.0562], ["C", 0.1667, 0.5, 0.07], ["C", 0.3333, 0.8333, 0.07], ["C", 0.1667, 1.0, 0.07], ["C", 0.3333, 0.3333, 0.07], ["C", 0.5, 0.6667, 0.07], ["C", 0.5, 0.1667, 0.07], ["C", 0.6667, 0.5, 0.07], ["C", 0.8333, 0.8333, 0.07], ["C", 0.6667, 1.0, 0.07], ["C", 0.8333, 0.3333, 0.07], ["C", 0.0, 0.6667, 0.07], ["C", 0.0, 0.1667, 0.07], ["Si", 0.1667, 0.5, 0.1123], ["Si", 0.3333, 0.8333, 0.1123], ["Si", 0.1667, 1.0, 0.1123], ["Si", 0.3333, 0.3333, 0.1123], ["Si", 0.5, 0.6667, 0.1123], ["Si", 0.5, 0.1667, 0.1123], ["Si", 0.6667, 0.5, 0.1123], ["Si", 0.8333, 0.8333, 0.1123], ["Si", 0.6667, 1.0, 0.1123], ["Si", 0.8333, 0.3333, 0.1123], ["Si", 0.0, 0.6667, 0.1123], ["Si", 0.0, 0.1667, 0.1123], ["C", 0.1667, 0.6667, 0.1263], ["C", 0.3333, 0.0, 0.1263], ["C", 0.1667, 0.1667, 0.1263], ["C", 0.3333, 0.5, 0.1263], ["C", 0.5, 0.8333, 0.1263], ["C", 0.5, 0.3333, 0.1263], ["C", 0.6667, 0.6667, 0.1263], ["C", 0.8333, 0.0, 0.1263], ["C", 0.6667, 0.1667, 0.1263], ["C", 0.8333, 0.5, 0.1263], ["C", 0.0, 0.8333, 0.1263], ["C", 0.0, 0.3333, 0.1263], ["Si", 0.1667, 0.6667, 0.1684], ["Si", 0.3333, 0.0, 0.1684], ["Si", 0.1667, 0.1667, 0.1684], ["Si", 0.3333, 0.5, 0.1684], ["Si", 0.5, 0.8333, 0.1684], ["Si", 0.5, 0.3333, 0.1684], ["Si", 0.6667, 0.6667, 0.1684], ["Si", 0.8333, 0.0, 0.1684], ["Si", 0.6667, 0.1667, 0.1684], ["Si", 0.8333, 0.5, 0.1684], ["Si", 0.0, 0.8333, 0.1684], ["Si", 0.0, 0.3333, 0.1684], ["C", 1.0, 0.5, 0.1823], ["C", 0.1667, 0.8333, 0.1823], ["C", 0.0, 0.0, 0.1823], ["C", 0.1667, 0.3333, 0.1823], ["C", 0.3333, 0.6667, 0.1823], ["C", 0.3333, 0.1667, 0.1823], ["C", 0.5, 0.5, 0.1823], ["C", 0.6667, 0.8333, 0.1823], ["C", 0.5, 1.0, 0.1823], ["C", 0.6667, 0.3333, 0.1823], ["C", 0.8333, 0.6667, 0.1823], ["C", 0.8333, 0.1667, 0.1823], ["Si", 1.0, 0.5, 0.2245], ["Si", 0.1667, 0.8333, 0.2245], ["Si", 0.0, 0.0, 0.2245], ["Si", 0.1667, 0.3333, 0.2245], ["Si", 0.3333, 0.6667, 0.2245], ["Si", 0.3333, 0.1667, 0.2245], ["Si", 0.5, 0.5, 0.2245], ["Si", 0.6667, 0.8333, 0.2245], ["Si", 0.5, 1.0, 0.2245], ["Si", 0.6667, 0.3333, 0.2245], ["Si", 0.8333, 0.6667, 0.2245], ["Si", 0.8333, 0.1667, 0.2245], ["C", 0.1667, 0.6667, 0.2386], ["C", 0.3333, 0.0, 0.2386], ["C", 0.1667, 0.1667, 0.2386], ["C", 0.3333, 0.5, 0.2386], ["C", 0.5, 0.8333, 0.2386], ["C", 0.5, 0.3333, 0.2386], ["C", 0.6667, 0.6667, 0.2386], ["C", 0.8333, 0.0, 0.2386], ["C", 0.6667, 0.1667, 0.2386], ["C", 0.8333, 0.5, 0.2386], ["C", 0.0, 0.8333, 0.2386], ["C", 0.0, 0.3333, 0.2386], ["H", 0.1667, 0.6667, 0.2624], ["H", 0.3333, 0.0, 0.2624], ["H", 0.1667, 0.1667, 0.2624], ["H", 0.3333, 0.5, 0.2624], ["H", 0.5, 0.8333, 0.2624], ["H", 0.5, 0.3333, 0.2624], ["H", 0.6667, 0.6667, 0.2624], ["H", 0.8333, 0.0, 0.2624], ["H", 0.6667, 0.1667, 0.2624], ["H", 0.8333, 0.5, 0.2624], ["H", 0.0, 0.8333, 0.2624], ["H", 0.0, 0.3333, 0.2624], ["Al", 0.4846, 0.8137, 0.6688], ["O", 0.4666, 0.7756, 0.8484], ["Al", 0.3297, 0.5126, 0.6744], ["O", 0.3566, 0.6818, 0.9658], ["N", 0.5204, 0.7009, 0.9096], ["O", 0.641, 0.3037, 0.6465], ["O", 0.3051, 0.3763, 0.7069], ["O", 0.1269, 0.6138, 0.7657], ["O", 0.5828, 0.9784, 0.8087], ["Al", 0.5243, 0.335, 0.9356], ["O", 0.8285, 0.6903, 0.6489], ["O", 0.7572, 0.137, 0.7559], ["O", 0.4122, 0.1037, 0.8508], ["Al", 0.3623, 0.6972, 0.9283], ["O", 0.7641, 0.922, 0.6953], ["O", 0.3982, 0.3703, 0.912], ["Al", 0.6486, 0.6952, 0.9386], ["Al", 0.6821, 0.4933, 0.7198], ["Al", 0.7576, 0.2527, 0.7248], ["O", 0.1436, 0.3418, 0.9607], ["O", 0.0092, 0.0729, 0.7342], ["Al", 0.0409, 0.4074, 0.9399], ["O", 0.5381, 0.2078, 0.7843], ["O", 0.9837, 0.8059, 0.8167], ["O", 0.0059, 0.1311, 0.9135], ["O", 0.3614, 0.834, 0.694], ["Al", 0.0691, 0.4573, 0.7865], ["O", 0.5402, 0.5226, 0.9617], ["O", 0.3161, 0.8357, 0.9175], ["Al", 0.9768, 0.8121, 0.9433], ["O", 0.8479, 0.659, 0.9662], ["O", 0.7002, 0.3409, 0.8625], ["O", 0.9133, 0.4062, 0.8081], ["O", 0.1242, 0.9109, 0.8683], ["Al", 0.1479, 0.0213, 0.7326], ["O", 0.0339, 0.0298, 0.65], ["O", 0.5111, 0.0115, 0.964], ["Al", 0.9297, 0.1301, 0.7616], ["O", 0.639, 0.8111, 0.6471], ["O", 0.57, 0.0143, 0.8695], ["Al", 0.6616, 0.3905, 0.7726], ["O", 0.5462, 0.4279, 0.7498], ["Zn", 0.9897, 0.5727, 0.7357], ["O", 0.6938, 0.4761, 0.8078], ["Al", 0.815, 0.4488, 0.8311], ["Al", 0.2481, 0.3646, 0.8353], ["O", 0.4763, 0.4746, 0.6474], ["O", 0.6798, 0.3543, 0.9639], ["O", 0.4258, 0.9559, 0.7531], ["N", 0.2611, 0.804, 0.8212], ["Al", 0.633, 0.8563, 0.8263], ["Al", 0.6835, 0.7447, 0.6825], ["Al", 0.4509, 0.5283, 0.8877], ["Al", 0.4393, 0.9402, 0.8379], ["Al", 0.3927, 0.2878, 0.7233], ["O", 0.6937, 0.4938, 0.9175], ["Al", 0.704, 0.1655, 0.9336], ["O", 0.3129, 0.5004, 0.863], ["O", 0.5864, 0.5298, 0.863], ["O", 0.0096, 0.2231, 0.694], ["Al", 0.8435, 0.503, 0.9412], ["O", 0.7145, 0.0155, 0.9168], ["N", 0.7696, 0.917, 0.858], ["Al", 0.9542, 0.741, 0.6796], ["O", 0.5427, 0.0053, 0.6488], ["O", 0.5988, 0.121, 0.7045], ["O", 0.1097, 0.8955, 0.7612], ["Al", 0.6242, 0.8921, 0.8858], ["O", 0.0141, 0.5057, 0.6476], ["N", 0.7864, 0.4246, 0.742], ["O", 0.3643, 0.1776, 0.9601], ["O", 0.1714, 0.3624, 0.648], ["Al", 0.6883, 0.1795, 0.6678], ["Al", 0.727, 0.5066, 0.8791], ["Al", 0.4963, 0.3279, 0.6604], ["O", 0.839, 0.32, 0.6904], ["O", 0.7725, 0.6606, 0.7021], ["Al", 0.0493, 0.9532, 0.7921], ["O", 0.4967, 0.6666, 0.6907], ["Al", 0.274, 0.6418, 0.841], ["O", 0.9867, 0.6724, 0.9207], ["O", 0.8267, 0.15, 0.9635], ["O", 0.1964, 0.4781, 0.8152], ["Al", 0.4135, 0.9933, 0.7143], ["O", 0.5457, 0.363, 0.6969], ["N", 0.3066, 0.0862, 0.7065], ["O", 0.2825, 0.1983, 0.7556], ["O", 0.1662, 0.8722, 0.9619], ["O", 0.8302, 0.8204, 0.9234], ["N", 0.5343, 0.1734, 0.9172], ["Al", 0.9465, 0.0349, 0.6943], ["Zn", 0.9576, 0.0689, 0.8716], ["Al", 0.3817, 0.0088, 0.9385], ["O", 0.161, 0.4989, 0.6949], ["Al", 0.1894, 0.6906, 0.6747], ["O", 0.3971, 0.3695, 0.814], ["Al", 0.0019, 0.3536, 0.6689], ["O", 0.684, 0.8377, 0.965], ["O", 0.9894, 0.5022, 0.9662], ["Al", 0.1924, 0.0122, 0.67], ["Al", 0.0908, 0.7663, 0.8429], ["O", 0.8778, 0.6079, 0.8554], ["O", 0.1413, 0.6499, 0.866], ["Zn", 0.2014, 0.2522, 0.9218], ["O", 0.055, 0.3275, 0.7571], ["Al", 0.2318, 0.0718, 0.849], ["Al", 0.1367, 0.3515, 0.7194], ["Zn", 0.8366, 0.7945, 0.8412], ["Al", 0.1416, 0.6903, 0.9034], ["O", 0.8633, 0.3478, 0.9237], ["Al", 0.5703, 0.5271, 0.8221], ["O", 0.164, 0.1967, 0.8553], ["O", 0.6354, 0.7053, 0.8121], ["Zn", 0.2399, 0.8175, 0.7776], ["O", 0.1787, 0.5538, 0.919], ["O", 0.3372, 0.1694, 0.6473], ["O", 0.9421, 0.0367, 0.7921], ["O", 0.0333, 0.9208, 0.6968], ["N", 0.3251, 0.6659, 0.6494], ["O", 0.043, 0.6669, 0.6992], ["Al", 0.5792, 0.0618, 0.7748], ["O", 0.9854, 0.9794, 0.9635], ["Al", 0.5585, 0.1699, 0.8764], ["Al", 0.8543, 0.0001, 0.9377], ["Al", 0.3672, 0.2143, 0.7895], ["O", 0.2225, 0.0752, 0.8095], ["O", 0.8408, 0.1936, 0.6461], ["N", 0.1509, 0.8324, 0.6525]]}, "structure_after_r2scan": {"lattice_angstrom": [[9.228, 5.328, 0.0], [-9.228, 5.328, 0.0], [0.0, 0.0, 44.855]], "sites_fractional": [["Si", 1.0, 0.4992, 0.6113], ["Si", 0.1589, 0.8277, 0.6137], ["Si", 0.0024, 0.0025, 0.613], ["Si", 0.1665, 0.336, 0.6113], ["Si", 0.3259, 0.6626, 0.6115], ["Si", 0.3286, 0.1613, 0.6095], ["Si", 0.4934, 0.4965, 0.6101], ["Si", 0.6588, 0.826, 0.6109], ["Si", 0.5032, 0.9963, 0.6114], ["Si", 0.6642, 0.3277, 0.6094], ["Si", 0.8309, 0.6699, 0.612], ["Si", 0.8336, 0.1671, 0.6095], ["C", 0.1623, 0.6658, 0.5969], ["C", 0.3323, 0.9952, 0.5986], ["C", 0.1658, 0.1678, 0.5971], ["C", 0.3313, 0.4994, 0.5964], ["C", 0.4958, 0.8297, 0.5967], ["C", 0.4976, 0.3303, 0.5969], ["C", 0.6627, 0.6624, 0.5971], ["C", 0.831, 0.9965, 0.5988], ["C", 0.6655, 0.1638, 0.596], ["C", 0.8308, 0.4994, 0.5986], ["C", 0.998, 0.8345, 0.5976], ["C", 0.9995, 0.3326, 0.5964], ["Si", 0.1658, 0.6669, 0.5552], ["Si", 0.3328, 0.9981, 0.5556], ["Si", 0.1662, 0.1668, 0.555], ["Si", 0.3328, 0.5001, 0.5548], ["Si", 0.4988, 0.8326, 0.555], ["Si", 0.4995, 0.3329, 0.5546], ["Si", 0.6659, 0.6659, 0.555], ["Si", 0.8332, 0.9989, 0.5556], ["Si", 0.6662, 0.1658, 0.5544], ["Si", 0.8333, 0.5004, 0.5554], ["Si", 0.9998, 0.8336, 0.5556], ["Si", 0.0005, 0.3336, 0.5547], ["C", 0.1667, 0.5, 0.5409], ["C", 0.3333, 0.8333, 0.5409], ["C", 0.1667, 1.0, 0.5409], ["C", 0.3333, 0.3333, 0.5409], ["C", 0.5, 0.6667, 0.5409], ["C", 0.5, 0.1667, 0.5409], ["C", 0.6667, 0.5, 0.5409], ["C", 0.8333, 0.8333, 0.5409], ["C", 0.6667, 1.0, 0.5409], ["C", 0.8333, 0.3333, 0.5409], ["C", 0.0, 0.6667, 0.5409], ["C", 0.0, 0.1667, 0.5409], ["Si", 0.1667, 0.5, 0.4987], ["Si", 0.3333, 0.8333, 0.4987], ["Si", 0.1667, 1.0, 0.4987], ["Si", 0.3333, 0.3333, 0.4987], ["Si", 0.5, 0.6667, 0.4987], ["Si", 0.5, 0.1667, 0.4987], ["Si", 0.6667, 0.5, 0.4987], ["Si", 0.8333, 0.8333, 0.4987], ["Si", 0.6667, 1.0, 0.4987], ["Si", 0.8333, 0.3333, 0.4987], ["Si", 0.0, 0.6667, 0.4987], ["Si", 0.0, 0.1667, 0.4987], ["C", 0.1667, 0.6667, 0.4846], ["C", 0.3333, 0.0, 0.4846], ["C", 0.1667, 0.1667, 0.4846], ["C", 0.3333, 0.5, 0.4846], ["C", 0.5, 0.8333, 0.4846], ["C", 0.5, 0.3333, 0.4846], ["C", 0.6667, 0.6667, 0.4846], ["C", 0.8333, 0.0, 0.4846], ["C", 0.6667, 0.1667, 0.4846], ["C", 0.8333, 0.5, 0.4846], ["C", 0.0, 0.8333, 0.4846], ["C", 0.0, 0.3333, 0.4846], ["Si", 0.1667, 0.6667, 0.4425], ["Si", 0.3333, 0.0, 0.4425], ["Si", 0.1667, 0.1667, 0.4425], ["Si", 0.3333, 0.5, 0.4425], ["Si", 0.5, 0.8333, 0.4425], ["Si", 0.5, 0.3333, 0.4425], ["Si", 0.6667, 0.6667, 0.4425], ["Si", 0.8333, 0.0, 0.4425], ["Si", 0.6667, 0.1667, 0.4425], ["Si", 0.8333, 0.5, 0.4425], ["Si", 0.0, 0.8333, 0.4425], ["Si", 0.0, 0.3333, 0.4425], ["C", 1.0, 0.5, 0.4286], ["C", 0.1667, 0.8333, 0.4286], ["C", 0.0, 0.0, 0.4286], ["C", 0.1667, 0.3333, 0.4286], ["C", 0.3333, 0.6667, 0.4286], ["C", 0.3333, 0.1667, 0.4286], ["C", 0.5, 0.5, 0.4286], ["C", 0.6667, 0.8333, 0.4286], ["C", 0.5, 1.0, 0.4286], ["C", 0.6667, 0.3333, 0.4286], ["C", 0.8333, 0.6667, 0.4286], ["C", 0.8333, 0.1667, 0.4286], ["Si", 1.0, 0.5, 0.3864], ["Si", 0.1667, 0.8333, 0.3864], ["Si", 0.0, 0.0, 0.3864], ["Si", 0.1667, 0.3333, 0.3864], ["Si", 0.3333, 0.6667, 0.3864], ["Si", 0.3333, 0.1667, 0.3864], ["Si", 0.5, 0.5, 0.3864], ["Si", 0.6667, 0.8333, 0.3864], ["Si", 0.5, 1.0, 0.3864], ["Si", 0.6667, 0.3333, 0.3864], ["Si", 0.8333, 0.6667, 0.3864], ["Si", 0.8333, 0.1667, 0.3864], ["C", 0.1667, 0.6667, 0.3724], ["C", 0.3333, 0.0, 0.3724], ["C", 0.1667, 0.1667, 0.3724], ["C", 0.3333, 0.5, 0.3724], ["C", 0.5, 0.8333, 0.3724], ["C", 0.5, 0.3333, 0.3724], ["C", 0.6667, 0.6667, 0.3724], ["C", 0.8333, 0.0, 0.3724], ["C", 0.6667, 0.1667, 0.3724], ["C", 0.8333, 0.5, 0.3724], ["C", 0.0, 0.8333, 0.3724], ["C", 0.0, 0.3333, 0.3724], ["H", 0.1667, 0.6667, 0.3485], ["H", 0.3333, 0.0, 0.3485], ["H", 0.1667, 0.1667, 0.3485], ["H", 0.3333, 0.5, 0.3485], ["H", 0.5, 0.8333, 0.3485], ["H", 0.5, 0.3333, 0.3485], ["H", 0.6667, 0.6667, 0.3485], ["H", 0.8333, 0.0, 0.3485], ["H", 0.6667, 0.1667, 0.3485], ["H", 0.8333, 0.5, 0.3485], ["H", 0.0, 0.8333, 0.3485], ["H", 0.0, 0.3333, 0.3485], ["Si", 0.999, 0.5008, 0.002], ["Si", 0.1692, 0.8407, 0.9983], ["Si", 0.9985, 0.9966, 0.9998], ["Si", 0.1634, 0.3344, 0.9979], ["Si", 0.3376, 0.6692, 0.0004], ["Si", 0.3385, 0.1707, 0.9977], ["Si", 0.5068, 0.5054, 0.9984], ["Si", 0.6692, 0.8347, 0.001], ["Si", 0.5029, 0.0005, 0.0004], ["Si", 0.6678, 0.335, 0.0007], ["Si", 0.8348, 0.6643, 0.0025], ["Si", 0.8324, 0.1638, 0.0001], ["C", 0.1685, 0.6709, 0.0128], ["C", 0.3359, 0.0032, 0.013], ["C", 0.168, 0.1676, 0.0112], ["C", 0.3344, 0.4986, 0.0124], ["C", 0.503, 0.8354, 0.0146], ["C", 0.5012, 0.3361, 0.0132], ["C", 0.669, 0.6681, 0.0146], ["C", 0.8357, 0.001, 0.0145], ["C", 0.6682, 0.168, 0.0138], ["C", 0.8329, 0.4987, 0.0157], ["C", 0.002, 0.8337, 0.0142], ["C", 0.9996, 0.3328, 0.0139], ["Si", 0.1671, 0.6682, 0.0557], ["Si", 0.3335, 0.0004, 0.0556], ["Si", 0.1672, 0.1671, 0.0551], ["Si", 0.3334, 0.499, 0.0553], ["Si", 0.5006, 0.8338, 0.0563], ["Si", 0.4997, 0.3337, 0.0557], ["Si", 0.6665, 0.6666, 0.0564], ["Si", 0.8338, 0.0002, 0.0563], ["Si", 0.667, 0.1669, 0.0561], ["Si", 0.8328, 0.4993, 0.057], ["Si", 0.0007, 0.8335, 0.0563], ["Si", 1.0, 0.3328, 0.0561], ["C", 0.1667, 0.5, 0.07], ["C", 0.3333, 0.8333, 0.07], ["C", 0.1667, 1.0, 0.07], ["C", 0.3333, 0.3333, 0.07], ["C", 0.5, 0.6667, 0.07], ["C", 0.5, 0.1667, 0.07], ["C", 0.6667, 0.5, 0.07], ["C", 0.8333, 0.8333, 0.07], ["C", 0.6667, 1.0, 0.07], ["C", 0.8333, 0.3333, 0.07], ["C", 0.0, 0.6667, 0.07], ["C", 0.0, 0.1667, 0.07], ["Si", 0.1667, 0.5, 0.1123], ["Si", 0.3333, 0.8333, 0.1123], ["Si", 0.1667, 1.0, 0.1123], ["Si", 0.3333, 0.3333, 0.1123], ["Si", 0.5, 0.6667, 0.1123], ["Si", 0.5, 0.1667, 0.1123], ["Si", 0.6667, 0.5, 0.1123], ["Si", 0.8333, 0.8333, 0.1123], ["Si", 0.6667, 1.0, 0.1123], ["Si", 0.8333, 0.3333, 0.1123], ["Si", 0.0, 0.6667, 0.1123], ["Si", 0.0, 0.1667, 0.1123], ["C", 0.1667, 0.6667, 0.1263], ["C", 0.3333, 0.0, 0.1263], ["C", 0.1667, 0.1667, 0.1263], ["C", 0.3333, 0.5, 0.1263], ["C", 0.5, 0.8333, 0.1263], ["C", 0.5, 0.3333, 0.1263], ["C", 0.6667, 0.6667, 0.1263], ["C", 0.8333, 0.0, 0.1263], ["C", 0.6667, 0.1667, 0.1263], ["C", 0.8333, 0.5, 0.1263], ["C", 0.0, 0.8333, 0.1263], ["C", 0.0, 0.3333, 0.1263], ["Si", 0.1667, 0.6667, 0.1684], ["Si", 0.3333, 0.0, 0.1684], ["Si", 0.1667, 0.1667, 0.1684], ["Si", 0.3333, 0.5, 0.1684], ["Si", 0.5, 0.8333, 0.1684], ["Si", 0.5, 0.3333, 0.1684], ["Si", 0.6667, 0.6667, 0.1684], ["Si", 0.8333, 0.0, 0.1684], ["Si", 0.6667, 0.1667, 0.1684], ["Si", 0.8333, 0.5, 0.1684], ["Si", 0.0, 0.8333, 0.1684], ["Si", 0.0, 0.3333, 0.1684], ["C", 1.0, 0.5, 0.1823], ["C", 0.1667, 0.8333, 0.1823], ["C", 0.0, 0.0, 0.1823], ["C", 0.1667, 0.3333, 0.1823], ["C", 0.3333, 0.6667, 0.1823], ["C", 0.3333, 0.1667, 0.1823], ["C", 0.5, 0.5, 0.1823], ["C", 0.6667, 0.8333, 0.1823], ["C", 0.5, 1.0, 0.1823], ["C", 0.6667, 0.3333, 0.1823], ["C", 0.8333, 0.6667, 0.1823], ["C", 0.8333, 0.1667, 0.1823], ["Si", 1.0, 0.5, 0.2245], ["Si", 0.1667, 0.8333, 0.2245], ["Si", 0.0, 0.0, 0.2245], ["Si", 0.1667, 0.3333, 0.2245], ["Si", 0.3333, 0.6667, 0.2245], ["Si", 0.3333, 0.1667, 0.2245], ["Si", 0.5, 0.5, 0.2245], ["Si", 0.6667, 0.8333, 0.2245], ["Si", 0.5, 1.0, 0.2245], ["Si", 0.6667, 0.3333, 0.2245], ["Si", 0.8333, 0.6667, 0.2245], ["Si", 0.8333, 0.1667, 0.2245], ["C", 0.1667, 0.6667, 0.2386], ["C", 0.3333, 0.0, 0.2386], ["C", 0.1667, 0.1667, 0.2386], ["C", 0.3333, 0.5, 0.2386], ["C", 0.5, 0.8333, 0.2386], ["C", 0.5, 0.3333, 0.2386], ["C", 0.6667, 0.6667, 0.2386], ["C", 0.8333, 0.0, 0.2386], ["C", 0.6667, 0.1667, 0.2386], ["C", 0.8333, 0.5, 0.2386], ["C", 0.0, 0.8333, 0.2386], ["C", 0.0, 0.3333, 0.2386], ["H", 0.1667, 0.6667, 0.2624], ["H", 0.3333, 0.0, 0.2624], ["H", 0.1667, 0.1667, 0.2624], ["H", 0.3333, 0.5, 0.2624], ["H", 0.5, 0.8333, 0.2624], ["H", 0.5, 0.3333, 0.2624], ["H", 0.6667, 0.6667, 0.2624], ["H", 0.8333, 0.0, 0.2624], ["H", 0.6667, 0.1667, 0.2624], ["H", 0.8333, 0.5, 0.2624], ["H", 0.0, 0.8333, 0.2624], ["H", 0.0, 0.3333, 0.2624], ["Al", 0.4749, 0.804, 0.6689], ["O", 0.4462, 0.7524, 0.8469], ["Al", 0.319, 0.503, 0.6744], ["O", 0.354, 0.6771, 0.9653], ["N", 0.5105, 0.6877, 0.909], ["O", 0.6359, 0.2973, 0.6467], ["O", 0.2951, 0.3659, 0.7072], ["O", 0.1121, 0.5932, 0.7653], ["O", 0.5621, 0.9581, 0.8084], ["Al", 0.5135, 0.3197, 0.9352], ["O", 0.8228, 0.6837, 0.6483], ["O", 0.741, 0.1193, 0.756], ["O", 0.3912, 0.0798, 0.8506], ["Al", 0.3501, 0.679, 0.9278], ["O", 0.7511, 0.911, 0.6947], ["O", 0.3886, 0.3575, 0.9121], ["Al", 0.6394, 0.6892, 0.9387], ["Al", 0.6673, 0.4805, 0.7201], ["Al", 0.7448, 0.2389, 0.7251], ["O", 0.1368, 0.3322, 0.9609], ["O", 0.9914, 0.053, 0.7346], ["Al", 0.026, 0.3883, 0.9398], ["O", 0.521, 0.1902, 0.7839], ["O", 0.9634, 0.7827, 0.8163], ["O", 0.9973, 0.1243, 0.9139], ["O", 0.3507, 0.8238, 0.6935], ["Al", 0.0529, 0.4367, 0.7861], ["O", 0.5369, 0.5212, 0.9617], ["O", 0.3054, 0.8181, 0.917], ["Al", 0.9677, 0.8034, 0.9424], ["O", 0.8444, 0.6526, 0.9658], ["O", 0.6793, 0.3154, 0.8616], ["O", 0.8939, 0.3791, 0.807], ["O", 0.1029, 0.8872, 0.8679], ["Al", 0.1333, 0.0047, 0.7324], ["O", 0.0305, 0.0219, 0.6492], ["O", 0.5075, 0.0073, 0.9637], ["Al", 0.9127, 0.1109, 0.7619], ["O", 0.6279, 0.7987, 0.6468], ["O", 0.5465, 0.9886, 0.8698], ["Al", 0.646, 0.3735, 0.7725], ["O", 0.5313, 0.4132, 0.7501], ["Zn", 0.9763, 0.5576, 0.735], ["O", 0.679, 0.4568, 0.8078], ["Al", 0.7968, 0.4216, 0.8304], ["Al", 0.2325, 0.3448, 0.8355], ["O", 0.4723, 0.4676, 0.6472], ["O", 0.6722, 0.345, 0.9637], ["O", 0.41, 0.9395, 0.7528], ["N", 0.2387, 0.779, 0.8209], ["Al", 0.6131, 0.8364, 0.826], ["Al", 0.6714, 0.7331, 0.6822], ["Al", 0.4408, 0.5127, 0.8874], ["Al", 0.4169, 0.9147, 0.8377], ["Al", 0.3784, 0.2727, 0.7233], ["O", 0.6843, 0.4775, 0.9169], ["Al", 0.6898, 0.1532, 0.934], ["O", 0.3002, 0.4805, 0.8631], ["O", 0.5756, 0.5126, 0.8628], ["O", 0.0041, 0.2097, 0.6935], ["Al", 0.834, 0.4921, 0.9409], ["O", 0.7046, 0.0057, 0.9168], ["N", 0.7535, 0.9033, 0.8576], ["Al", 0.9426, 0.7291, 0.6794], ["O", 0.5375, 0.998, 0.6485], ["O", 0.5865, 0.1101, 0.7043], ["O", 0.0921, 0.875, 0.7605], ["Al", 0.6131, 0.8788, 0.8864], ["O", 0.0092, 0.4974, 0.6477], ["N", 0.7714, 0.4102, 0.7418], ["O", 0.3585, 0.1794, 0.9605], ["O", 0.1659, 0.3553, 0.6478], ["Al", 0.6806, 0.1698, 0.6678], ["Al", 0.7143, 0.4843, 0.8784], ["Al", 0.4897, 0.3199, 0.6603], ["O", 0.8313, 0.3054, 0.6911], ["O", 0.7585, 0.6464, 0.7016], ["Al", 0.0314, 0.9306, 0.7916], ["O", 0.4857, 0.656, 0.6906], ["Al", 0.2558, 0.6199, 0.8405], ["O", 0.9783, 0.6621, 0.9206], ["O", 0.8232, 0.1452, 0.9632], ["O", 0.1778, 0.4555, 0.8152], ["Al", 0.4005, 0.9811, 0.7142], ["O", 0.5326, 0.3493, 0.6972], ["N", 0.2921, 0.0724, 0.7062], ["O", 0.2668, 0.1811, 0.7555], ["O", 0.1694, 0.872, 0.961], ["O", 0.8207, 0.8122, 0.9231], ["N", 0.5175, 0.1554, 0.9169], ["Al", 0.9338, 0.0213, 0.695], ["Zn", 0.9422, 0.0546, 0.8722], ["Al", 0.3687, 0.9883, 0.9385], ["O", 0.1499, 0.4859, 0.6949], ["Al", 0.1776, 0.6802, 0.6737], ["O", 0.3818, 0.3504, 0.8141], ["Al", 0.9945, 0.3422, 0.6689], ["O", 0.6807, 0.8355, 0.9646], ["O", 0.9803, 0.4899, 0.9656], ["Al", 0.1816, 0.0018, 0.6694], ["Al", 0.0676, 0.7389, 0.843], ["O", 0.8673, 0.5792, 0.8549], ["O", 0.1281, 0.6295, 0.8663], ["Zn", 0.1934, 0.2406, 0.9239], ["O", 0.0392, 0.3081, 0.7567], ["Al", 0.2113, 0.0478, 0.8485], ["Al", 0.1261, 0.339, 0.7194], ["Zn", 0.8243, 0.7884, 0.84], ["Al", 0.13, 0.673, 0.9032], ["O", 0.8501, 0.335, 0.9232], ["Al", 0.5564, 0.5086, 0.8221], ["O", 0.1458, 0.1745, 0.8548], ["O", 0.6216, 0.6874, 0.8122], ["Zn", 0.2241, 0.7977, 0.7772], ["O", 0.1664, 0.5362, 0.9192], ["O", 0.3318, 0.1618, 0.6472], ["O", 0.924, 0.0142, 0.792], ["O", 0.0201, 0.908, 0.6963], ["N", 0.3167, 0.6571, 0.6492], ["O", 0.0314, 0.6545, 0.6986], ["Al", 0.5623, 0.0445, 0.7748], ["O", 0.98, 0.9713, 0.9631], ["Al", 0.5378, 0.146, 0.8762], ["Al", 0.8452, 0.9925, 0.9382], ["Al", 0.3497, 0.195, 0.7895], ["O", 0.2043, 0.0534, 0.809], ["O", 0.8353, 0.1884, 0.6458], ["N", 0.143, 0.823, 0.652]]}, "definitions": "The barrier for holes is the channel's valence edge less the insulator's, and that for electrons is the insulator's conduction edge less the channel's. By our own rule, the glass's valence edge passes over one filled level for every 20 anions, which in oxides usually puts it 0.2 to 0.7 eV under the highest, and with nitrogen can put it further. Its conduction edge passes over up to as many empty levels that are spread over fewer than ten atoms.", "run_times": ["r²SCAN and HSE06 on the channel's crystal (8 atoms): 8 s on 16 vCPUs (Intel Xeon).", "melt, quench and vibrations of the glass with PET-MAD, 6 runs (124 atoms): 5,205 to 5,623 s each on 4 vCPUs (AMD EPYC).", "r²SCAN relaxation of the glass in the DFT code, 6 runs (124 atoms): 163 to 398 s each on 16 vCPUs (Intel Xeon).", "levels of the glass in the DFT code, once with HSE06 and twice with dielectric-dependent PBE0, 6 runs (124 atoms): 211 to 761 s each on 16 vCPUs (Intel Xeon).", "melt and quench of the insulator on the channel with PET-MAD, 10 runs (296 atoms): 1,237 to 4,308 s each on 16 vCPUs (AMD EPYC).", "r²SCAN relaxation of the stack in the DFT code, 10 runs (392 atoms): 179 to 520 s each on 16 vCPUs (Intel Xeon)."]}